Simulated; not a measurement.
{"formula": "ZnAlB", "space_group": "P3m1", "property": "electric field gradients and quadrupole couplings", "method": {"name": "r²SCAN", "program": "dft", "known_error": "In our tests on 74 crystals, 83 quadrupole couplings of various elements lay typically 10% from the measured ones, and within 25% four times in five, though small ones can be far off."}, "notes": ["The gradients are for atoms at rest. Vzz is the tensor's principal value of largest size. A coupling is the size of eQVzz/h, for the isotope's tabulated quadrupole moment Q (Stone, IAEA, INDC(NDS)-0833, 2021). A site's number counts its element's sites in the structure's order."], "structure": {"cell": {"a": 2.993, "c": 9.545}, "sites": [["Zn", "1a", 0, 0, 0], ["Zn", "1b", "1/3", "2/3", 0.2064], ["Al", "1a", 0, 0, 0.4228], ["Al", "1c", "2/3", "1/3", 0.7882], ["B", "1b", "1/3", "2/3", 0.5945], ["B", "1c", "2/3", "1/3", 0.5711]], "relaxed_in": "r²SCAN", "starting_structure": "a calculated one from the Alexandria database"}, "values": {"sites": {"Zn1": {"Vzz_1e21_V_per_m2": -4.23, "asymmetry": 0.02, "isotope": "67Zn", "quadrupole_coupling_size_MHz": 12.5, "highest_NQR_line_MHz": 3.74}, "Zn2": {"Vzz_1e21_V_per_m2": -6.11, "asymmetry": 0.01, "isotope": "67Zn", "quadrupole_coupling_size_MHz": 18.0, "highest_NQR_line_MHz": 5.41}, "Al1": {"Vzz_1e21_V_per_m2": -0.59, "asymmetry": 0.07, "Vzz_axis": "along c", "isotope": "27Al", "quadrupole_coupling_size_MHz": 2.1, "highest_NQR_line_MHz": 0.63}, "Al2": {"Vzz_1e21_V_per_m2": -2.65, "asymmetry": 0.02, "Vzz_axis": "along c (towards a neighbouring B)", "isotope": "27Al", "quadrupole_coupling_size_MHz": 9.39, "highest_NQR_line_MHz": 2.82}, "B1": {"Vzz_1e21_V_per_m2": 1.76, "asymmetry": 0.02, "isotope": "11B", "quadrupole_coupling_size_MHz": 1.73, "highest_NQR_line_MHz": 0.863}, "B2": {"Vzz_1e21_V_per_m2": 1.03, "asymmetry": 0.03, "isotope": "11B", "quadrupole_coupling_size_MHz": 1.01, "highest_NQR_line_MHz": 0.505}}}, "ground_state": {"method": "r²SCAN", "program": "dft", "energy_above_hull_meV_per_atom": 68, "magnetic_order": "none"}, "notes_on_the_results": {"notes": ["By Löwdin's projections, Al1's p orbital along the axis of Vzz holds 0.82 electrons, and the two across it 0.63 each on average; Al2's p orbital along the axis of Vzz holds 0.84 electrons, and the two across it 0.69 each on average. These counts move charge from anions to cations, so they compare only between sites with like neighbours, and to about 0.03 electron. In our tests an imbalance of under 0.2 electron followed the gradient poorly.", "At Zn1, Zn2, B1 and B2, a coarser mesh of k-points may change the gradient by up to a quarter, or by 0.04 × 10²¹ V/m² where it is small.", "The remaining notes are on the crystal's structure and ground state.", "The crystal's relaxation began in space group Cm with 6 atoms in the primitive cell, and ended within 0.03 Å of the higher symmetry of space group P3m1."]}, "run_times": {"this_property": ["r²SCAN single point with electric field gradients, 2 runs (6 atoms): 19 s (2,560 k-points) and 43 s (5,832 k-points) on 16 vCPUs (Intel Xeon).", "r²SCAN single point (6 atoms, 1,200 k-points): 46 s on 4 vCPUs (Intel Xeon).", "Together these used 20 vCPU-minutes."]}}